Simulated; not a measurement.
{"formula": "HfO2", "space_group": "P4_2/nmc", "property": "a dopant's or impurity's charge states, levels and formation energy", "of": {"defect": "interstitial Cr"}, "series": ["Guests between the atoms in HfO2 (P4_2/nmc)", "Cr between the atoms in different crystals"], "results": {"r²SCAN": {"method": {"name": "r²SCAN supercell at one k-point, searched from several starting structures in PBEsol, corrected for its size, and set against HSE06's band edges", "program": "VASP 6.6.1 for the supercells and the alignment of the band edges, and our DFT code for the host's permittivities, gap in HSE06 and competing phases, with our own scripts for the search, the relaxations and the size correction", "known_error": "As it's run here, against 10 measured levels of interstitials (all in Si or Ge), this method was 0.08 eV off on average, or 7% of the gap (18% at worst), where guessing mid-gap is 27% off. Any that it didn't find in the gap (2) count as at its edge. That passed our mark. The tests of the method as it's run here weren't blind: the calculation, and our rules for which values count, were refined after results on those cases had been seen, though nothing was fitted to them. Formation energies were checked only for 8 interstitial 3d metals in Si, and were 0.43 eV (16%) from measured ones on average, and mostly too low.", "formation_energies": "They are VASP's, and aren't shifted to our DFT code's, since no repeat in that code gave one. Only one of the host's elements is set by our DFT code's formation energy of the host. VASP's PAW files here are lighter, and on 247 binary compounds such files' formation energies differed from our DFT code's by 2% on average, but by up to 0.6 eV an ion in oxides."}, "values": {"stable_charges": null, "transition_levels": null, "formation_energy_with_fermi_level_at_valence_band_top_eV": null, "formation_energy_with_fermi_level_in_mid_gap_eV": null}}, "HSE06": {"method": {"name": "HSE06 supercell at one k-point, with the atoms relaxed from where r²SCAN left them after a search in PBEsol, and also from where the other hybrid did, and corrected for its size", "program": "Our DFT code, after the semilocal runs in VASP 6.6.1, with our own scripts for the search, the relaxations and the size correction", "known_error": "As it's run here, against 9 measured levels of interstitials (all in Si or Ge), this method was 0.13 eV off on average, or 12% of the gap (28% at worst), where guessing mid-gap is 26% off. Any that it didn't find in the gap (2) count as at its edge. That missed our pass mark, since it lacked over a fifth of the levels. It gave no value for 1 more. The tests of the method as it's run here weren't blind: the calculation, and our rules for which values count, were refined after results on those cases had been seen, though nothing was fitted to them."}, "values": {"stable_charges": null, "transition_levels": null}}, "DD-RSH-CAM": {"method": {"name": "DD-RSH-CAM supercell at one k-point, with the atoms relaxed from where r²SCAN left them after a search in PBEsol, and corrected for its size", "program": "Our DFT code, after the semilocal runs in VASP 6.6.1, with our own scripts for the search, the relaxations and the size correction", "known_error": "As it's run here, against 9 measured levels of interstitials (all in Si or Ge), this method was 0.23 eV off on average, or 20% of the gap (54% at worst), and mostly too high, where guessing mid-gap is 26% off. Any that it didn't find in the gap (2) count as at its edge. That missed our pass mark, since it lacked over a fifth of the levels. It gave no value for 1 more. The tests of the method as it's run here weren't blind: the calculation, and our rules for which values count, were refined after results on those cases had been seen, though nothing was fitted to them."}, "values": {"stable_charges": null, "transition_levels": null}}}, "explaining_quantities": {"about": "These are for the first supercell, and the charges that came out stable, except those whose energy is only an estimate. Each functional relaxes from the last one's structure, and stops once it's predicted to gain under 8 meV more (16 in r²SCAN, after its first step), so distances may be a few hundredths of an Å off its own minimum, or still the last one's. One k-point can split bonds that should be equal, by as much as 6% for a soft centre in a narrow gap, and so a splitting of that size doesn't show a real distortion. A guest's move off its site may be false too. Orbitals are Kohn–Sham ones at the supercell's one k-point, which misses the band edges, and count from that functional's own valence-band top with no correction for the cell's charge, so they aren't transition levels. The nearest atoms needn't all be bonded.", "host_band_edges_on_r²SCAN's_structure_with_the_mean_potentials_aligned": {"r²SCAN": {"valence_band_top_eV": 0.0, "conduction_band_bottom_eV": 5.25}, "HSE06": {"valence_band_top_eV": -0.68, "conduction_band_bottom_eV": 5.68}}, "r²SCAN": {"moments_and_shares": "within VASP's atomic spheres", "by_charge": {"+6": {"is_settled": false, "nearest_atoms_Å": {"O": [1.75, 1.78, 1.85, 1.85, 1.93, 1.94]}, "largest_move_of_a_host_atom_Å": 0.78, "the_cell's_moment_μB": 2, "moment_on_the_guest_μB": 1.05, "highest_filled_orbital": {"eV": 0.25, "percent_on_the_guest": 33}, "lowest_empty_orbital": {"eV": 1.04, "percent_on_the_guest": 68}}, "+5": {"is_settled": false, "nearest_atoms_Å": {"O": [1.79, 1.83, 1.85, 1.88, 2.01, 2.02]}, "largest_move_of_a_host_atom_Å": 0.65, "the_cell's_moment_μB": 3, "moment_on_the_guest_μB": 1.75, "highest_filled_orbital": {"eV": 0.79, "percent_on_the_guest": 63}, "lowest_empty_orbital": {"eV": 1.69, "percent_on_the_guest": 71}}, "+4": {"is_settled": false, "nearest_atoms_Å": {"O": [1.8, 1.81, 1.87, 1.87, 2.0, 2.01]}, "largest_move_of_a_host_atom_Å": 0.58, "the_cell's_moment_μB": 2, "moment_on_the_guest_μB": 1.75, "highest_filled_orbital": {"eV": 0.65, "percent_on_the_guest": 62}, "lowest_empty_orbital": {"eV": 1.58, "percent_on_the_guest": 69}}, "+3": {"is_settled": false, "nearest_atoms_Å": {"O": [1.93, 1.93, 1.95, 1.95]}, "largest_move_of_a_host_atom_Å": 0.65, "the_cell's_moment_μB": 3, "moment_on_the_guest_μB": 2.46, "highest_filled_orbital": {"eV": 1.01, "percent_on_the_guest": 71}, "lowest_empty_orbital": {"eV": 3.94, "percent_on_the_guest": 61}}, "+1": {"is_settled": false, "nearest_atoms_Å": {"O": [2.02, 2.02, 2.07, 2.07, 2.09, 2.09], "Hf": [2.48]}, "largest_move_of_a_host_atom_Å": 0.31, "the_cell's_moment_μB": 1, "moment_on_the_guest_μB": 0.91, "highest_filled_orbital": {"eV": 2.85, "percent_on_the_guest": 64}, "lowest_empty_orbital": {"eV": 4.68, "percent_on_the_guest": 56}}, "0": {"is_settled": false, "nearest_atoms_Å": {"O": [2.03, 2.03, 2.05, 2.05, 2.15, 2.15], "Hf": [2.39]}, "largest_move_of_a_host_atom_Å": 0.35, "the_cell's_moment_μB": 0, "highest_filled_orbital": {"eV": 3.73, "percent_on_the_guest": 69}, "lowest_empty_orbital": {"eV": 5.47}}, "-2": {"is_settled": false, "nearest_atoms_Å": {"O": [2.02, 2.04, 2.05, 2.07, 2.09, 2.11], "Hf": [2.39]}, "largest_move_of_a_host_atom_Å": 0.47, "the_cell's_moment_μB": 0, "highest_filled_orbital": {"eV": 3.89}, "lowest_empty_orbital": {"eV": 5.28, "percent_on_the_guest": 3}}}}, "HSE06": {"moments_and_shares": "Hirshfeld's and Voronoi's, in our DFT code", "by_charge": {"+6": {"is_settled": false, "nearest_atoms_Å": {"O": [1.73, 1.73, 1.8, 1.81, 1.98, 1.99]}, "largest_move_of_a_host_atom_Å": 0.65, "the_cell's_moment_μB": 2, "moment_on_the_guest_μB": 0.99, "highest_filled_orbital": {"eV": -0.02, "percent_on_the_guest": 1}, "lowest_empty_orbital": {"eV": 2.18, "percent_on_the_guest": 64}}, "+5": {"is_settled": false, "nearest_atoms_Å": {"O": [1.77, 1.82, 1.84, 1.86, 1.99, 2.0]}, "largest_move_of_a_host_atom_Å": 0.65, "the_cell's_moment_μB": 3, "moment_on_the_guest_μB": 1.77, "highest_filled_orbital": {"eV": 0.17, "percent_on_the_guest": 42}, "lowest_empty_orbital": {"eV": 3.15, "percent_on_the_guest": 65}}, "+3": {"is_settled": false, "nearest_atoms_Å": {"O": [1.92, 1.93, 1.95, 1.95, 1.95, 1.95]}, "largest_move_of_a_host_atom_Å": 0.65, "the_cell's_moment_μB": 3, "moment_on_the_guest_μB": 2.55, "highest_filled_orbital": {"eV": 0.51, "percent_on_the_guest": 53}, "lowest_empty_orbital": {"percent_on_the_guest": 46}}, "+1": {"is_settled": false, "nearest_atoms_Å": {"O": [2.04, 2.04, 2.07, 2.07, 2.09, 2.09], "Hf": [2.51]}, "largest_move_of_a_host_atom_Å": 0.3, "the_cell's_moment_μB": 1, "moment_on_the_guest_μB": 0.93, "highest_filled_orbital": {"eV": 3.0, "percent_on_the_guest": 63}, "lowest_empty_orbital": {"eV": 6.23, "percent_on_the_guest": 34}}, "0": {"is_settled": false, "nearest_atoms_Å": {"O": [2.03, 2.03, 2.06, 2.06, 2.15, 2.15], "Hf": [2.42]}, "largest_move_of_a_host_atom_Å": 0.34, "the_cell's_moment_μB": 0, "highest_filled_orbital": {"eV": 3.97, "percent_on_the_guest": 65}, "lowest_empty_orbital": {"eV": 6.59, "percent_on_the_guest": 1}}, "-2": {"is_settled": false, "nearest_atoms_Å": {"O": [2.03, 2.04, 2.05, 2.07, 2.09, 2.11], "Hf": [2.39]}, "largest_move_of_a_host_atom_Å": 0.47, "the_cell's_moment_μB": 0, "highest_filled_orbital": {"eV": 4.36}, "lowest_empty_orbital": {"eV": 6.42, "percent_on_the_guest": 2}}}}, "DD-RSH-CAM": {"moments_and_shares": "Hirshfeld's and Voronoi's, in our DFT code", "by_charge": {"+6": {"is_settled": false, "nearest_atoms_Å": {"O": [1.71, 1.72, 1.79, 1.8, 1.94]}, "largest_move_of_a_host_atom_Å": 0.68, "the_cell's_moment_μB": 2, "moment_on_the_guest_μB": 1.09, "highest_filled_orbital": {"eV": -0.07, "percent_on_the_guest": 0}, "lowest_empty_orbital": {"eV": 3.37, "percent_on_the_guest": 65}}, "+5": {"is_settled": false, "nearest_atoms_Å": {"O": [1.77, 1.81, 1.83, 1.85, 1.98, 1.99]}, "largest_move_of_a_host_atom_Å": 0.66, "the_cell's_moment_μB": 3, "moment_on_the_guest_μB": 1.84, "highest_filled_orbital": {"eV": -0.03, "percent_on_the_guest": 0}, "lowest_empty_orbital": {"eV": 4.34, "percent_on_the_guest": 67}}, "+4": {"is_settled": false, "nearest_atoms_Å": {"O": [1.89, 1.93, 1.93, 1.94, 1.97, 1.97]}, "moment_on_the_guest_μB": 2.64, "highest_filled_orbital": {"eV": -0.02, "percent_on_the_guest": 26}, "lowest_empty_orbital": {"eV": 4.56, "percent_on_the_guest": 0}}, "+3": {"is_settled": false, "nearest_atoms_Å": {"O": [1.92, 1.92, 1.94, 1.94, 1.95, 1.95]}, "largest_move_of_a_host_atom_Å": 0.67, "the_cell's_moment_μB": 3, "moment_on_the_guest_μB": 2.64, "highest_filled_orbital": {"eV": 0.0, "percent_on_the_guest": 15}, "lowest_empty_orbital": {"eV": 6.81}}, "+2": {"is_settled": false, "nearest_atoms_Å": {"O": [1.99, 1.99, 2.04, 2.05, 2.16, 2.17]}, "largest_move_of_a_host_atom_Å": 0.48, "moment_on_the_guest_μB": 3.38, "highest_filled_orbital": {"eV": 2.41, "percent_on_the_guest": 59}, "lowest_empty_orbital": {"eV": 6.81, "percent_on_the_guest": 20}}, "+1": {"is_settled": false, "nearest_atoms_Å": {"O": [2.04, 2.04, 2.08, 2.08, 2.09, 2.09], "Hf": [2.52]}, "largest_move_of_a_host_atom_Å": 0.3, "the_cell's_moment_μB": 1, "moment_on_the_guest_μB": 1.04, "highest_filled_orbital": {"eV": 3.3, "percent_on_the_guest": 63}, "lowest_empty_orbital": {"eV": 7.52, "percent_on_the_guest": 18}}, "0": {"is_settled": false, "nearest_atoms_Å": {"O": [2.11, 2.11, 2.16, 2.16, 2.2, 2.2, 2.55, 2.55], "Hf": [2.61]}, "largest_move_of_a_host_atom_Å": 0.27, "the_cell's_moment_μB": 2, "moment_on_the_guest_μB": 2.3, "highest_filled_orbital": {"eV": 4.7, "percent_on_the_guest": 43}, "lowest_empty_orbital": {"eV": 7.53, "percent_on_the_guest": 2}}, "-2": {"is_settled": false, "nearest_atoms_Å": {"O": [2.03, 2.05, 2.05, 2.08, 2.09, 2.11], "Hf": [2.39]}, "largest_move_of_a_host_atom_Å": 0.47, "the_cell's_moment_μB": 0, "highest_filled_orbital": {"eV": 4.74, "percent_on_the_guest": 2}, "lowest_empty_orbital": {"eV": 7.44, "percent_on_the_guest": 1}}}}}, "structure": {"host": {"relaxed_in": "r²SCAN", "relaxed_by": "our DFT code", "origin_choice": 2, "cell": {"a": 3.576, "c": 5.202}, "sites": [["Hf", "2a", 0.75, 0.25, 0.75], ["O", "4d", 0.25, 0.25, 0.0538]], "starting_structure": "a calculated one from the Materials Project"}, "defect_in_r²SCAN": {"supercell_vectors_Å": [[3.576, 7.153, -5.202], [3.576, 7.153, 5.202], [7.153, -3.576, -5.202]], "the_16_nearest_atoms_from_the_guest_by_charge_Å": {"+6, not settled": [["O", -1.74, -0.01, 0.19], ["O", 1.7, 0.01, -0.51], ["O", 0.17, 1.36, 1.24], ["O", 0.16, -1.36, 1.25], ["O", -0.28, 1.46, -1.24], ["O", -0.21, -1.49, -1.22], ["Hf", 0.15, -0.02, -2.7], ["Hf", -1.77, 2.05, 0.48], ["Hf", -1.74, -2.08, 0.52], ["Hf", 2.22, -1.79, 0.6], ["Hf", 2.16, 1.88, 0.58], ["O", 2.15, -0.01, 2.0], ["O", -1.62, 0.04, 2.63], ["Hf", 0.35, -0.02, 3.15], ["O", -1.74, -0.2, -3.22], ["O", -3.22, -1.71, -0.98]], "+5, not settled": [["O", -1.79, -0.02, 0.01], ["O", 1.73, 0.0, -0.59], ["O", 0.14, 1.38, 1.22], ["O", 0.13, -1.41, 1.24], ["O", -0.22, 1.53, -1.28], ["O", -0.17, -1.56, -1.27], ["Hf", 0.16, -0.02, -2.69], ["Hf", -1.8, 2.02, 0.42], ["Hf", -1.78, -2.04, 0.49], ["Hf", 2.17, -1.8, 0.54], ["O", 2.1, -0.01, 1.96], ["Hf", 2.14, 1.85, 0.53], ["O", -1.65, -0.03, 2.57], ["Hf", 0.32, -0.04, 3.11], ["O", -1.74, -0.16, -3.23], ["O", -3.3, -1.76, -1.03]], "+4, not settled": [["O", -1.77, -0.01, -0.36], ["O", 1.77, 0.02, -0.39], ["O", 0.01, -1.4, 1.24], ["O", 0.01, 1.39, 1.25], ["O", 0.04, -1.55, -1.27], ["O", -0.06, 1.56, -1.27], ["Hf", 0.01, 0.01, -2.66], ["Hf", -1.98, 1.89, 0.6], ["Hf", 2.01, -1.87, 0.61], ["Hf", -1.99, -1.9, 0.66], ["Hf", 2.0, 1.91, 0.65], ["O", 1.9, 0.0, 2.14], ["O", -1.88, -0.03, 2.17], ["Hf", 0.01, 0.0, 3.14], ["O", -1.89, -0.09, -3.17], ["O", 1.91, 0.07, -3.2]], "+3, not settled": [["O", -1.91, 0.0, -0.25], ["O", 1.91, 0.0, -0.25], ["O", 0.0, -1.44, 1.32], ["O", 0.0, 1.44, 1.32], ["O", 0.02, -1.53, -1.22], ["O", -0.02, 1.54, -1.22], ["Hf", 0.0, 0.0, -2.62], ["Hf", 1.99, -1.85, 0.74], ["Hf", -1.99, 1.85, 0.74], ["Hf", 1.98, 1.87, 0.73], ["Hf", -1.98, -1.87, 0.74], ["O", 1.88, 0.0, 2.27], ["O", -1.87, -0.01, 2.27], ["Hf", 0.0, 0.0, 3.2], ["O", -1.91, -0.08, -3.09], ["O", 1.92, 0.08, -3.1]], "+1, not settled": [["O", 0.01, 1.96, 0.5], ["O", -0.01, -1.96, 0.5], ["O", -1.67, 0.0, 1.22], ["O", 1.67, 0.0, 1.22], ["O", -1.62, 0.0, -1.32], ["O", 1.62, 0.0, -1.32], ["Hf", 0.0, 0.0, 2.48], ["Hf", -1.84, 1.89, -0.47], ["Hf", 1.84, -1.89, -0.47], ["Hf", 1.84, 1.9, -0.49], ["Hf", -1.84, -1.9, -0.49], ["O", 0.0, 1.83, -2.06], ["O", 0.0, -1.83, -2.07], ["Hf", 0.0, 0.0, -3.06], ["O", 0.04, -1.87, 3.23], ["O", -0.04, 1.87, 3.23]], "0, not settled": [["O", 1.68, 0.0, 1.14], ["O", -1.68, -0.01, 1.14], ["O", -0.01, -2.01, 0.41], ["O", 0.01, 2.01, 0.42], ["O", -1.62, 0.01, -1.42], ["O", 1.62, 0.0, -1.42], ["Hf", 0.0, 0.01, 2.39], ["Hf", 1.79, -1.87, -0.6], ["Hf", -1.78, 1.89, -0.6], ["Hf", -1.8, -1.87, -0.62], ["Hf", 1.79, 1.89, -0.62], ["O", 0.0, -1.83, -2.2], ["O", 0.0, 1.85, -2.2], ["Hf", 0.0, 0.01, -3.15], ["O", 0.03, -1.87, 3.11], ["O", -0.04, 1.9, 3.12]], "-2, not settled": [["O", 1.71, -0.07, 1.08], ["O", -1.63, 0.28, 1.19], ["O", 0.09, 2.01, 0.36], ["O", -0.08, -2.04, 0.36], ["O", -1.57, -0.11, -1.37], ["O", 1.53, -0.03, -1.45], ["Hf", 0.02, 0.01, 2.39], ["Hf", -1.74, 1.79, -0.59], ["Hf", 1.77, -1.89, -0.64], ["Hf", 1.82, 1.91, -0.81], ["Hf", -1.82, -2.11, -0.77], ["O", 0.02, 1.83, -2.26], ["O", -0.01, -1.93, -2.24], ["Hf", -0.06, -0.05, -3.13], ["O", 0.1, -1.87, 3.06], ["O", -0.12, 1.9, 3.09]]}}}, "notes": {"on all the methods": ["Charges from +6 to −2 were calculated, in a supercell of 60 atoms whose images lie 9.5 Å apart. There, at one mean-value k-point, away from Γ, VASP relaxed 51 defect structures with PBEsol, and then, with r²SCAN, the best at each charge that the defect held. A relaxation stops, often at its first step in the second functional, once it is predicted to gain under 4 meV more in the first or 8 meV in the second (16 after its first step), and that gain is counted. One that runs out of steps may have up to 50 meV left. The size correction (after Kumagai and Oba) uses a static permittivity of 17 to 175 by axis.", "Only its likeliest places were calculated, so a lower one may have been missed.", "A guest that takes a host atom's site, and leaves that atom between the others, can count as this defect too, but the search often misses such forms. The values aren't compared with those of the two as separate defects, which may cost less.", "Only the nearest neighbours are listed, so longer bonds may be left out.", "Every value leaves out spin–orbit coupling, which in r²SCAN hardly changes the host's gap.", "The host was relaxed with its symmetry kept. On a coarser k-mesh that both codes took, VASP's gap with the supercell's PAW files differs from our DFT code's in HSE06 by −0.059 eV (−0.9%), and in DD-RSH-CAM by −0.156 eV (−2.1%). The conduction-band bottom is set by our DFT code's gap, so depths below it from VASP's cells would change by as much against VASP's own.", "DD-RSH-CAM's share of exact exchange comes from the electronic permittivity in r²SCAN, and wasn't made self-consistent.", "The search can miss a lower structure. In the quickest 59 settled defects of a random sample, twelve further random starting structures at each charge that they held lowered the least energy at some Fermi level by over 0.1 eV in 8, in r²SCAN's first supercell, and by up to 1.3 eV (26% of that gap). This record's search had no such random structures.", "To scale any error here, 0.1 eV is 1.6% of this crystal's gap in HSE06. The tests and other runs of ours that the methods' notes cite mostly used earlier builds of the programs."], "on r²SCAN": ["The band edges are HSE06's, by our DFT code, 6.4 eV apart, with the top placed by VASP. Aligned by the mean electrostatic potential, HSE06's valence-band top lies 0.68 eV below r²SCAN's, and its conduction-band bottom 0.43 eV above r²SCAN's, whose gap is 5.25 eV with the supercell's settings. Unless it is said below, a deep level stays put while those edges move, so its depth changes by that edge's shift.", "The defect's levels aren't settled, since at a charge of +6 a rearrangement reached the far half of the cell. Started from the same rearrangement, the perfect supercell gains nothing that matters in PBEsol, so the rearrangement is the defect's own, and reaches too far for this cell.", "The study goes on without counting those runs of the defect, so none of the numbers below is settled. It takes more than one electron at once (negative U), and there the charge −1 lies 0.30 eV higher.", "At a charge of +4, with two unpaired electrons and 92% of the atoms' spin on one Cr, it has 6 O at 1.80 to 2.01 Å. At a charge of +5, with three unpaired electrons and 63% of the atoms' spin on one Cr, it has 6 O at 1.79 to 2.02 Å. At a charge of +6, with two unpaired electrons and 68% of the atoms' spin on one Cr and one O, it has 6 O at 1.75 to 1.94 Å, and 2 O atoms have moved 0.6 to 0.8 Å off their sites. At a charge of +1, with one unpaired electron and 88% of the atoms' spin on one Cr, it has 6 O at 2.02 to 2.09 Å.", "Where the energy is below zero, the defect would form until it had moved the Fermi level.", "At a charge of +1 the defect can capture a hole from the valence-band top, which frees 3.90 eV. Its luminescence isn't settled, since its levels aren't, so these numbers are only for information. The atoms then move, by 3.3 amu^½ Å in mass-weighted distance, and give 0.94 eV to phonons, so the emission peaks at 2.96 eV. Of that relaxation, 0.43 eV is the correction for the cell's size, mostly for the ions' polarisation beyond it. The motion and its forces are only those within the cell. By the forces that set off that motion, the phonons' mean energy is 57 meV, and so the Huang–Rhys factor is 17. That makes the band 0.54 eV wide at half its height in the cold, and 0.61 eV at 300 K. The two states' parabolas cross 2.3 eV up, which is the classical barrier to capture without light. Any error in HSE06's gap passes into these energies. This capture is at the level (+2/+1), 3.90 eV above the valence-band top and 2.46 eV below the conduction-band bottom. That isn't among the levels above, since the state at a charge of +2 misses being stable by 0.10 eV where it comes nearest. In that state, with two unpaired electrons and 90% of the atoms' spin on one Cr, it has 6 O at 2.02 Å.", "At a charge of +6, +4 and −2 at least one starting structure didn't settle, or moved atoms too far out for this cell, and is left out. Where Cr has a partly filled d or f shell, its levels are less sure, since r²SCAN misplaces such a shell. At a charge of +6 the correction for the cell's size is 2.5 eV. It takes the charge as a point, and hasn't been tested here at so high a charge, so what rests on that state is less sure than usual. The search stops at a charge of −2, though the defect may have room for more electrons. So a level may be missing, and the formation energy too high where the Fermi level is high. Runs beyond it were made, but some didn't settle or moved atoms too far out for this cell.", "These further numbers aren't settled. Another state at a charge of +6 isn't counted, since a rearrangement reached the far half of the cell. If it is counted, then by r²SCAN's own states, at +6, +5, +4, +3, +2, +1, 0, −1 and −2, (+6/+3) lies 1.60 eV above the valence-band top.", "The chemical potentials rest on energies at 0 K in r²SCAN, by our DFT code, of the elements, the host and any competing phases, each relaxed within its symmetry and searched for lower magnetic states in small cells. Those phases were picked from lists of known and predicted crystals by earlier calculations and learned potentials' estimates, so one may have been missed. Unmeasured cells that seem to be only the host with a little of the guest weren't counted."], "on HSE06": ["The defect's levels aren't settled, since at a charge of +6 a rearrangement reached the far half of the cell. Started from the same rearrangement, the perfect supercell gains nothing that matters in PBEsol, so the rearrangement is the defect's own, and reaches too far for this cell. The study goes on without counting those runs of the defect, so none of the numbers below is settled.", "Our DFT code then relaxed the perfect cell and 17 of the defect's structures in HSE06, on the same lattice. The perfect cell's atoms moved by up to 0.02 Å, which gained 0.04 eV, and the defect's structures were given the same moves beforehand. The valence-band top and the gap of 6.33 eV are HSE06's by our DFT code for the crystal's own cell, whose atoms were relaxed likewise, but on a k-mesh and with its symmetry kept. That narrowed the gap by 0.03 eV.", "At each structure's end our DFT code searched for a lower electronic state, with the net spin free. The atoms were held in that search, so it can miss a state that is lower only once they have moved. For the states that count it found none more than 0.03 eV lower.", "At a charge of +4 the defect was also relaxed from the structure and spin that it has in DD-RSH-CAM, which gave no clearly lower state that it holds tightly. At a charge of +2 the defect was also relaxed from the structure and spin that it has in DD-RSH-CAM, which gave no clearly lower state that it holds tightly. At a charge of 0 the defect was also relaxed from the structure and spin that it has in DD-RSH-CAM, which gave no clearly lower state that it holds tightly.", "It takes more than one electron at once (negative U), and there the charge −1 lies 0.32 eV higher.", "At a charge of +5, with three unpaired electrons and 59% of the atoms' spin on one Cr, it has 6 O at 1.77 to 2.00 Å. At a charge of +3, with three unpaired electrons and 85% of the atoms' spin on one Cr, it has 6 O at 1.92 to 1.95 Å. At a charge of +6, with two unpaired electrons and 70% of the atoms' spin on one Cr and one O, it has 6 O at 1.73 to 1.99 Å. At a charge of +1, with one unpaired electron and 87% of the atoms' spin on one Cr, it has 6 O at 2.04 to 2.09 Å. At a charge of 0, it has 6 O at 2.03 to 2.15 Å and 1 Hf at 2.42 Å.", "The defect's own relaxation in HSE06 gained 0.13 eV at +6, 0.05 eV at +5, 0.03 eV at +4, 0.02 eV at +3, 0.01 eV at +2, 0.02 eV at +1, 0.02 eV at 0, 0.04 eV at −1 and 0.04 eV at −2.", "At a charge of +1 the defect can capture a hole from the valence-band top, which frees 4.12 eV. Its luminescence isn't settled, since its levels aren't, so these numbers are only for information. The atoms then move, by 3.3 amu^½ Å in mass-weighted distance, and give 0.98 eV to phonons, so the emission peaks at 3.14 eV. Of that relaxation, 0.43 eV is the correction for the cell's size, mostly for the ions' polarisation beyond it. The motion and its forces are only those within the cell. By the forces that set off that motion, the phonons' mean energy is 56 meV, and so the Huang–Rhys factor is 17. That makes the band 0.56 eV wide at half its height in the cold, and 0.62 eV at 300 K. The two states' parabolas cross 2.5 eV up, which is the classical barrier to capture without light. Any error in HSE06's gap passes into these energies. This capture is at the level (+2/+1), 4.12 eV above the valence-band top and 2.21 eV below the conduction-band bottom. That isn't among the levels above, since the state at a charge of +2 misses being stable by 0.00 eV where it comes nearest. In that state, with two unpaired electrons and 88% of the atoms' spin on one Cr, it has 6 O at 2.02 Å.", "At a charge of +6, +4 and −2 at least one starting structure didn't settle, or moved atoms too far out for this cell, and is left out. Where Cr has a partly filled d or f shell, its levels are less sure, since its starting structures and spins come from semilocal functionals, and a hybrid too can misplace such a shell. At a charge of +6 the correction for the cell's size is 1.0 eV. It takes the charge as a point, and hasn't been tested here at so high a charge, so what rests on that state is less sure than usual. The search stops at a charge of −2, though the defect may have room for more electrons. So a level may be missing where the Fermi level is high. Runs beyond it were made, but some didn't settle or moved atoms too far out for this cell.", "These further numbers aren't settled. Another state at a charge of +6 isn't counted, since a rearrangement reached the far half of the cell before the hybrid's own relaxation. If it is counted, then by HSE06's own states, at +6, +5, +4, +3, +2, +1, 0, −1 and −2, (+6/+5) lies 0.62 eV above the valence-band top."], "on DD-RSH-CAM": ["The defect's levels aren't settled, since at a charge of +6 a rearrangement reached the far half of the cell. Started from the same rearrangement, the perfect supercell gains nothing that matters in PBEsol, so the rearrangement is the defect's own, and reaches too far for this cell. The study goes on without counting those runs of the defect, so none of the numbers below is settled.", "Our DFT code then relaxed the perfect cell and 14 of the defect's structures in DD-RSH-CAM, on the same lattice. The perfect cell's atoms moved by up to 0.02 Å, which gained 0.02 eV, and the defect's structures were given the same moves beforehand. The valence-band top and the gap of 7.35 eV are DD-RSH-CAM's by our DFT code for the crystal's own cell, whose atoms were relaxed likewise, but on a k-mesh and with its symmetry kept. That narrowed the gap by 0.01 eV. DD-RSH-CAM's share of exact exchange falls from 100% at short range to 21% at long range, which is the inverse of the crystal's electronic permittivity, and is half way between at 0.3 Å. Where a band edge is made of d levels whose shell isn't full, DD-RSH-CAM's gap can be far too wide: by 1 to 3 eV in the monoxides from MnO to NiO (Liu et al., 2020, J. Phys.: Condens. Matter 32, 015502). In our tests it is 0.7 eV too wide in TiO₂, whose shell is empty, and in LiCoO₂, whose cobalt has no moment, it is 6.5 eV where HSE06 gives 4.2.", "At each structure's end our DFT code searched for a lower electronic state, with the net spin free. The atoms were held in that search, so it can miss a state that is lower only once they have moved. For the states that count it found none more than 0.03 eV lower.", "It takes more than one electron at once (negative U), and there the charge −1 lies 0.42 eV higher.", "That puts (+6/+5) 5.15 eV, (+5/+4) 4.83 eV, (+4/+3) 4.77 eV, (+3/+1) 2.36 eV, (+1/0) 1.43 eV and (0/−2) 0.89 eV below HSE06's conduction-band bottom.", "At a charge of +4, with four unpaired electrons and 66% of the atoms' spin on one Cr, it has 6 O at 1.89 to 1.97 Å. At a charge of +5, with three unpaired electrons and 61% of the atoms' spin on one Cr, it has 6 O at 1.77 to 1.99 Å. At a charge of +3, with three unpaired electrons and 88% of the atoms' spin on one Cr, it has 6 O at 1.92 to 1.95 Å. At a charge of +2, with four unpaired electrons and 85% of the atoms' spin on one Cr, it has 6 O at 1.99 to 2.17 Å.", "The defect's own relaxation in DD-RSH-CAM gained 0.23 eV at +6, 0.10 eV at +5, 0.06 eV at +4, 0.03 eV at +3, 0.02 eV at +2, 0.03 eV at +1, 0.06 eV at 0, 0.05 eV at −1 and 0.05 eV at −2.", "Its luminescence isn't settled, since its levels aren't, so these numbers are only for information. The atoms then move, by 4.7 amu^½ Å in mass-weighted distance, and give 1.87 eV to phonons, so the emission peaks at 3.10 eV. Of that relaxation, 0.45 eV is the correction for the cell's size, mostly for the ions' polarisation beyond it. The motion and its forces are only those within the cell. By the forces that set off that motion, the phonons' mean energy is 59 meV, and so the Huang–Rhys factor is 32. That makes the band 0.78 eV wide at half its height in the cold, and 0.87 eV at 300 K. The two states' parabolas cross 1.3 eV up, which is the classical barrier to capture without light. Any error in DD-RSH-CAM's gap passes into these energies.", "At a charge of +6, +4 and −2 at least one starting structure didn't settle, or moved atoms too far out for this cell, and is left out. Where Cr has a partly filled d or f shell, its levels are less sure, since its starting structures and spins come from semilocal functionals, and a hybrid too can misplace such a shell. At a charge of +6 the correction for the cell's size is 1.1 eV. It takes the charge as a point, and hasn't been tested here at so high a charge, so what rests on that state is less sure than usual. The search stops at a charge of −2, though the defect may have room for more electrons. So a level may be missing where the Fermi level is high. Runs beyond it were made, but some didn't settle or moved atoms too far out for this cell.", "These further numbers aren't settled. Another state at a charge of +6 isn't counted, since a rearrangement reached the far half of the cell before the hybrid's own relaxation. If it is counted, then by DD-RSH-CAM's own states, at +6, +5, +4, +3, +2, +1, 0, −1 and −2, the uncounted state at a charge of +6 misses being stable by 0.95 eV."]}, "run_times": ["HSE06 single point, with a search for lower states, in our DFT code (60 atoms): 285 s on 8 vCPUs (AMD EPYC).", "HSE06 relaxation, with a search for lower states, in our DFT code, 3 runs (60 to 61 atoms): 189 to 1,991 s each on 8 vCPUs (AMD EPYC).", "HSE06 band edges of the host in our DFT code (6 atoms): 10 s on 16 vCPUs (AMD EPYC).", "HSE06 relaxation of the host's own cell in our DFT code (6 atoms): 26 s on 8 vCPUs (Intel Xeon).", "HSE06 band edges of the host in our DFT code (6 atoms): 33 s on 8 vCPUs (Intel Xeon).", "HSE06 relaxation, with a search for lower states, in our DFT code, 4 runs (61 atoms): 32 to 42 s each on one H100.", "HSE06 relaxation, with a search for lower states, in our DFT code, 11 runs (61 atoms): 22 to 37 s each on one H200.", "DD-RSH-CAM single point, with a search for lower states, in our DFT code (60 atoms): 470 s on 8 vCPUs (AMD EPYC).", "DD-RSH-CAM relaxation, with a search for lower states, in our DFT code, 5 runs (60 to 61 atoms): 292 to 4,335 s each on 8 vCPUs (AMD EPYC, Intel Xeon).", "DD-RSH-CAM band edges of the host in our DFT code (6 atoms): 11 s on 16 vCPUs (AMD EPYC).", "DD-RSH-CAM relaxation of the host's own cell in our DFT code (6 atoms): 35 s on 8 vCPUs (AMD EPYC).", "DD-RSH-CAM band edges of the host in our DFT code (6 atoms): 24 s on 8 vCPUs (AMD EPYC).", "DD-RSH-CAM relaxation, with a search for lower states, in our DFT code, 8 runs (61 atoms): 42 to 69 s each on one H200.", "DD-RSH-CAM relaxation, with a search for lower states, in our DFT code, 3 runs (61 atoms): 43 to 59 s each on one H100.", "HSE06 single point, with a search for lower states, in our DFT code (61 atoms): 21 s on one H200.", "DD-RSH-CAM single point, with a search for lower states, in our DFT code (61 atoms): 27 s on one H200."]}